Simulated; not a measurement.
{"formula": "Mg2Cu4Ga3", "space_group": "Cmce", "property": "electric field gradients and quadrupole couplings", "method": {"name": "r²SCAN", "program": "dft", "known_error": "In our tests on 74 crystals, 83 quadrupole couplings of various elements lay typically 10% from the measured ones, and within 25% four times in five, though small ones can be far off."}, "notes": ["The gradients are for atoms at rest. Vzz is the tensor's principal value of largest size. A coupling is the size of eQVzz/h, for the isotope's tabulated quadrupole moment Q (Stone, IAEA, INDC(NDS)-0833, 2021). A site's number counts its element's sites in the structure's order."], "caution": "Some of these results are doubtful; see the notes after them.", "values": {"sites": {"Mg": {"Vzz_1e21_V_per_m2": 0.93, "asymmetry": 0.53, "isotope": "25Mg", "quadrupole_coupling_size_MHz": 4.49, "highest_NQR_line_MHz": 1.28}, "Cu1": {"Vzz_1e21_V_per_m2": -2.92, "asymmetry": 0.27, "Vzz_axis": "at 33° to its shortest bond (to Ga)", "isotope": "63Cu", "quadrupole_coupling_size_MHz": 15.6, "highest_NQR_line_MHz": 7.87}, "Cu2": {"Vzz_1e21_V_per_m2": -1.96, "asymmetry": 0.02, "Vzz_axis": "at 44° to its shortest bond (to Ga)", "isotope": "63Cu", "quadrupole_coupling_size_MHz": 10.4, "highest_NQR_line_MHz": 5.22}, "Ga1": {"Vzz_1e21_V_per_m2": -7.09, "asymmetry": 0.1, "isotope": "69Ga", "quadrupole_coupling_size_MHz": 29.3, "highest_NQR_line_MHz": 14.7}, "Ga2": {"Vzz_1e21_V_per_m2": -2.37, "asymmetry": 0.72, "isotope": "69Ga", "quadrupole_coupling_size_MHz": 9.81, "highest_NQR_line_MHz": 5.32}}}, "structure": {"cell": {"a": 5.212, "b": 15.193, "c": 6.794}, "sites": [["Mg", "8f", 0, 0.0894, 0.3895], ["Cu", "8e", 0.25, 0.4226, 0.25], ["Cu", "8f", 0, 0.1623, 0.0105], ["Ga", "4a", 0, 0, 0], ["Ga", "8e", 0.25, 0.2555, 0.25]], "relaxed_in": "r²SCAN", "starting_structure": "a calculated one from the Alexandria database"}, "ground_state": {"method": "r²SCAN", "program": "dft", "energy_above_hull_meV_per_atom": 47, "magnetic_order": "none"}, "notes_on_the_results": {"notes": ["At Cu1, a coarser mesh of k-points changes the gradient by 10%.", "At Cu2, a coarser mesh of k-points changes the gradient by 9%.", "By Löwdin's projections, Cu1's d orbitals hold 9.77 electrons, and dxy + dx²−y² − (dxz + dyz)/2 − dz² is +0.03, with z along the axis of Vzz; Cu2's d orbitals hold 9.73 electrons, and dxy + dx²−y² − (dxz + dyz)/2 − dz² is +0.02, with z along the axis of Vzz. These counts move charge from anions to cations, so they compare only between sites with like neighbours, and to about 0.03 electron. A positive imbalance makes Vzz more positive, but uneven p orbitals, which aren't counted, often outweigh it.", "At Mg, Ga1 and Ga2, a coarser mesh of k-points may change the gradient by up to a quarter, or by 0.04 × 10²¹ V/m² where it is small."]}, "run_times": {"this_property": ["r²SCAN single point with electric field gradients, 2 runs (18 atoms): 26 s (756 k-points) and 33 s (320 k-points) on 16 vCPUs.", "r²SCAN single point (18 atoms, 320 k-points): 37 s on 16 vCPUs (Intel Xeon).", "Together these used 26 vCPU-minutes."]}}